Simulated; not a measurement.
{"series": "On the (10-14) face of a dichloride of the CdCl₂ type, a metal atom takes 2 CF₃COO in exchange for the surface's halide", "what_changes": "the compound", "about": "These values are gathered from the members' own records, and the series may have further members that aren't given here. A pair of members is compared in the methods that have both. The methods disagree on it if two put it in opposite orders, each by more than any stated margin, and it's otherwise too close to tell if one is within that margin. Signs are counted likewise. A percentage is null where the mean size is within the margin. Agreement between methods doesn't show that they're right.", "quantities": [{"quantity": "the energy to take up the last ligand from its acid, in eV", "methods_and_checks": ["A model of a step in thermal atomic layer etching. Materials and reagents are varied systematically, so this pair needn't be a known or workable etch. Each value is the energy of its equation's right side less the left, so a large positive one is a very unfavourable step. What isn't in square brackets is a gas. Each gas is the one written molecule, though some would condense or form dimers, as those of Al and Ga do strongly. Plane-wave PAW DFT, with no zero-point terms. Learned potentials proposed the structures, r²SCAN+rVV10 converged them, and any other method is a single point on those. RPBE has no dispersion term, so can put a state that dispersion binds, as it does a large adsorbed molecule, far too high. This sort missed our check against the temperatures at which chlorosilanes and TiCl₄ begin to etch fluoride powders, which tests only an order. Over 17 cases, the energy of an atom's whole removal from one flat face in r²SCAN+rVV10 put 28 of 38 like pairs (74%) in the measured order, where the mark was 75% and chance gives 50%. Those cases rest on seven slabs, and no other ligand or sort of surface was tested. With two or more ligands on the atom, one search alone can miss a far lower form. "], "members": [{"member": "MgCl₂", "note": "[Mg with 1 CF₃COO] + CF₃COOH → [Mg with 2 CF₃COO] + HCl.", "r²SCAN+rVV10": -0.18, "HSE06-D3(BJ)": -0.07, "rev-vdW-DF2": -0.11, "RPBE": 0.28, "ωB97M-V": -0.15}, {"member": "MnCl₂", "note": "[Mn with 1 CF₃COO] + CF₃COOH → [Mn with 2 CF₃COO] + HCl.", "r²SCAN+rVV10": 0.12, "HSE06-D3(BJ)": 0.28, "rev-vdW-DF2": 0.19, "RPBE": 0.57, "ωB97M-V": 0.16}, {"member": "NiCl₂", "note": "[Ni with 1 CF₃COO] + CF₃COOH → [Ni with 2 CF₃COO] + HCl. With 2 CF₃COO, a form with a ligand on a neighbouring atom may lie lower.", "r²SCAN+rVV10": 0.17, "HSE06-D3(BJ)": 0.39, "rev-vdW-DF2": 0.33, "RPBE": 0.74, "ωB97M-V": 0.15}], "agreement": {"margin": 0.03, "all methods but RPBE": {"on_each_member's_sign": {"agree": 3, "disagree": 0}, "on_each_pair's_order": {"agree": 2, "disagree": 0, "too_close_to_tell": 1}}, "all methods": {"on_each_member's_sign": {"agree": 2, "disagree": 1}, "on_each_pair's_order": {"agree": 2, "disagree": 0, "too_close_to_tell": 1}}, "HSE06-D3(BJ) against r²SCAN+rVV10": {"on_each_member's_sign": {"agree": 3, "disagree": 0}, "on_each_pair's_order": {"agree": 3, "disagree": 0}, "mean_difference": 0.163, "mean_absolute_difference_as_percent_of_the_mean_size": 104.3, "mean_absolute_difference_in_changes_between_members_as_percent_of_their_mean_size": 31.4}, "rev-vdW-DF2 against r²SCAN+rVV10": {"on_each_member's_sign": {"agree": 3, "disagree": 0}, "on_each_pair's_order": {"agree": 3, "disagree": 0}, "mean_difference": 0.1, "mean_absolute_difference_as_percent_of_the_mean_size": 63.8, "mean_absolute_difference_in_changes_between_members_as_percent_of_their_mean_size": 25.7}, "ωB97M-V against r²SCAN+rVV10": {"on_each_member's_sign": {"agree": 3, "disagree": 0}, "on_each_pair's_order": {"agree": 2, "disagree": 0, "too_close_to_tell": 1}, "mean_difference": 0.0167, "mean_absolute_difference_as_percent_of_the_mean_size": 19.1, "mean_absolute_difference_in_changes_between_members_as_percent_of_their_mean_size": 17.1}, "RPBE against r²SCAN+rVV10": {"on_each_member's_sign": {"agree": 2, "disagree": 1}, "on_each_pair's_order": {"agree": 3, "disagree": 0}, "mean_difference": 0.493, "mean_absolute_difference_as_percent_of_the_mean_size": 314.9, "mean_absolute_difference_in_changes_between_members_as_percent_of_their_mean_size": 34.3}}}, {"quantity": "the energy for the atom to leave with its ligands, in eV", "methods_and_checks": ["A model of a step in thermal atomic layer etching. Materials and reagents are varied systematically, so this pair needn't be a known or workable etch. Each value is the energy of its equation's right side less the left, so a large positive one is a very unfavourable step. What isn't in square brackets is a gas. Each gas is the one written molecule, though some would condense or form dimers, as those of Al and Ga do strongly. Plane-wave PAW DFT, with no zero-point terms. Learned potentials proposed the structures, r²SCAN+rVV10 converged them, and any other method is a single point on those. RPBE has no dispersion term, so can put a state that dispersion binds, as it does a large adsorbed molecule, far too high. This sort missed our check against the temperatures at which chlorosilanes and TiCl₄ begin to etch fluoride powders, which tests only an order. Over 17 cases, the energy of an atom's whole removal from one flat face in r²SCAN+rVV10 put 28 of 38 like pairs (74%) in the measured order, where the mark was 75% and chance gives 50%. Those cases rest on seven slabs, and no other ligand or sort of surface was tested. With two or more ligands on the atom, one search alone can miss a far lower form. "], "members": [{"member": "MgCl₂", "note": "[Mg with 2 CF₃COO] → [vacancy] + Mg(CF₃COO)₂.", "r²SCAN+rVV10": 3.27, "HSE06-D3(BJ)": 3.13, "rev-vdW-DF2": 2.78, "RPBE": 0.92, "ωB97M-V": 3.27}, {"member": "MnCl₂", "note": "[Mn with 2 CF₃COO] → [vacancy] + Mn(CF₃COO)₂.", "r²SCAN+rVV10": 2.95, "HSE06-D3(BJ)": 2.85, "rev-vdW-DF2": 2.33, "RPBE": 0.33, "ωB97M-V": 3.08}, {"member": "NiCl₂", "note": "[Ni with 2 CF₃COO] → [vacancy] + Ni(CF₃COO)₂. With 2 CF₃COO, a form with a ligand on a neighbouring atom may lie lower. In r²SCAN+rVV10 another spin of Ni(CF₃COO)₂ lies within 0.3 eV, which the other methods didn't calculate and may prefer.", "r²SCAN+rVV10": 3.33, "HSE06-D3(BJ)": 2.88, "rev-vdW-DF2": 2.65, "RPBE": 0.67, "ωB97M-V": 3.37}], "agreement": {"margin": 0.03, "all methods but RPBE": {"on_each_member's_sign": {"agree": 3, "disagree": 0}, "on_each_pair's_order": {"agree": 1, "disagree": 1, "too_close_to_tell": 1}}, "all methods": {"on_each_member's_sign": {"agree": 3, "disagree": 0}, "on_each_pair's_order": {"agree": 1, "disagree": 1, "too_close_to_tell": 1}}, "HSE06-D3(BJ) against r²SCAN+rVV10": {"on_each_member's_sign": {"agree": 3, "disagree": 0}, "on_each_pair's_order": {"agree": 1, "disagree": 1, "too_close_to_tell": 1}, "mean_difference": -0.23, "mean_absolute_difference_as_percent_of_the_mean_size": 7.2, "mean_absolute_difference_in_changes_between_members_as_percent_of_their_mean_size": 92.1}, "rev-vdW-DF2 against r²SCAN+rVV10": {"on_each_member's_sign": {"agree": 3, "disagree": 0}, "on_each_pair's_order": {"agree": 2, "disagree": 1}, "mean_difference": -0.597, "mean_absolute_difference_as_percent_of_the_mean_size": 18.7, "mean_absolute_difference_in_changes_between_members_as_percent_of_their_mean_size": 50.0}, "ωB97M-V against r²SCAN+rVV10": {"on_each_member's_sign": {"agree": 3, "disagree": 0}, "on_each_pair's_order": {"agree": 3, "disagree": 0}, "mean_difference": 0.0567, "mean_absolute_difference_as_percent_of_the_mean_size": 1.8, "mean_absolute_difference_in_changes_between_members_as_percent_of_their_mean_size": 34.2}, "RPBE against r²SCAN+rVV10": {"on_each_member's_sign": {"agree": 3, "disagree": 0}, "on_each_pair's_order": {"agree": 2, "disagree": 1}, "mean_difference": -2.54, "mean_absolute_difference_as_percent_of_the_mean_size": 79.9, "mean_absolute_difference_in_changes_between_members_as_percent_of_their_mean_size": 81.6}}}, {"quantity": "the energy of the whole removal from this site, in eV", "methods_and_checks": ["A model of a step in thermal atomic layer etching. Materials and reagents are varied systematically, so this pair needn't be a known or workable etch. Each value is the energy of its equation's right side less the left, so a large positive one is a very unfavourable step. What isn't in square brackets is a gas. Each gas is the one written molecule, though some would condense or form dimers, as those of Al and Ga do strongly. Plane-wave PAW DFT, with no zero-point terms. Learned potentials proposed the structures, r²SCAN+rVV10 converged them, and any other method is a single point on those. RPBE has no dispersion term, so can put a state that dispersion binds, as it does a large adsorbed molecule, far too high. This sort missed our check against the temperatures at which chlorosilanes and TiCl₄ begin to etch fluoride powders, which tests only an order. Over 17 cases, the energy of an atom's whole removal from one flat face in r²SCAN+rVV10 put 28 of 38 like pairs (74%) in the measured order, where the mark was 75% and chance gives 50%. Those cases rest on seven slabs, and no other ligand or sort of surface was tested. With two or more ligands on the atom, one search alone can miss a far lower form. "], "members": [{"member": "MgCl₂", "note": "[surface] + 2 CF₃COOH → [vacancy] + Mg(CF₃COO)₂ + 2 HCl.", "r²SCAN+rVV10": 2.86, "HSE06-D3(BJ)": 3.05, "rev-vdW-DF2": 2.56, "RPBE": 1.64, "ωB97M-V": 2.92}, {"member": "MnCl₂", "note": "[surface] + 2 CF₃COOH → [vacancy] + Mn(CF₃COO)₂ + 2 HCl.", "r²SCAN+rVV10": 3.13, "HSE06-D3(BJ)": 3.4, "rev-vdW-DF2": 2.7, "RPBE": 1.64, "ωB97M-V": 3.34}, {"member": "NiCl₂", "note": "[surface] + 2 CF₃COOH → [vacancy] + Ni(CF₃COO)₂ + 2 HCl. In r²SCAN+rVV10 another spin of Ni(CF₃COO)₂ lies within 0.3 eV, which the other methods didn't calculate and may prefer.", "r²SCAN+rVV10": 3.77, "HSE06-D3(BJ)": 3.75, "rev-vdW-DF2": 3.43, "RPBE": 2.19, "ωB97M-V": 3.79}], "agreement": {"margin": 0.03, "all methods but RPBE": {"on_each_member's_sign": {"agree": 3, "disagree": 0}, "on_each_pair's_order": {"agree": 3, "disagree": 0}}, "all methods": {"on_each_member's_sign": {"agree": 3, "disagree": 0}, "on_each_pair's_order": {"agree": 2, "disagree": 0, "too_close_to_tell": 1}}, "HSE06-D3(BJ) against r²SCAN+rVV10": {"on_each_member's_sign": {"agree": 3, "disagree": 0}, "on_each_pair's_order": {"agree": 3, "disagree": 0}, "mean_difference": 0.147, "mean_absolute_difference_as_percent_of_the_mean_size": 4.9, "mean_absolute_difference_in_changes_between_members_as_percent_of_their_mean_size": 31.9}, "rev-vdW-DF2 against r²SCAN+rVV10": {"on_each_member's_sign": {"agree": 3, "disagree": 0}, "on_each_pair's_order": {"agree": 3, "disagree": 0}, "mean_difference": -0.357, "mean_absolute_difference_as_percent_of_the_mean_size": 11.0, "mean_absolute_difference_in_changes_between_members_as_percent_of_their_mean_size": 14.3}, "ωB97M-V against r²SCAN+rVV10": {"on_each_member's_sign": {"agree": 3, "disagree": 0}, "on_each_pair's_order": {"agree": 3, "disagree": 0}, "mean_difference": 0.0967, "mean_absolute_difference_as_percent_of_the_mean_size": 3.0, "mean_absolute_difference_in_changes_between_members_as_percent_of_their_mean_size": 20.9}, "RPBE against r²SCAN+rVV10": {"on_each_member's_sign": {"agree": 3, "disagree": 0}, "on_each_pair's_order": {"agree": 2, "disagree": 0, "too_close_to_tell": 1}, "mean_difference": -1.43, "mean_absolute_difference_as_percent_of_the_mean_size": 44.0, "mean_absolute_difference_in_changes_between_members_as_percent_of_their_mean_size": 39.6}}}, {"quantity": "the energy of the whole removal from the bulk crystal, in eV", "methods_and_checks": ["A model of a step in thermal atomic layer etching. Materials and reagents are varied systematically, so this pair needn't be a known or workable etch. Each value is the energy of its equation's right side less the left, so a large positive one is a very unfavourable step. What isn't in square brackets is a gas. Each gas is the one written molecule, though some would condense or form dimers, as those of Al and Ga do strongly. Plane-wave PAW DFT, with no zero-point terms. Learned potentials proposed the structures, r²SCAN+rVV10 converged them, and any other method is a single point on those. RPBE has no dispersion term, so can put a state that dispersion binds, as it does a large adsorbed molecule, far too high. This sort missed our check against the temperatures at which chlorosilanes and TiCl₄ begin to etch fluoride powders, which tests only an order. Over 17 cases, the energy of an atom's whole removal from one flat face in r²SCAN+rVV10 put 28 of 38 like pairs (74%) in the measured order, where the mark was 75% and chance gives 50%. Those cases rest on seven slabs, and no other ligand or sort of surface was tested. With two or more ligands on the atom, one search alone can miss a far lower form. "], "members": [{"member": "MgCl₂", "note": "[Mg's share of the crystal] + 2 CF₃COOH → Mg(CF₃COO)₂ + 2 HCl.", "r²SCAN+rVV10": 2.18, "HSE06-D3(BJ)": 2.36, "rev-vdW-DF2": 1.91, "RPBE": 1.19, "ωB97M-V": 2.23}, {"member": "MnCl₂", "note": "[Mn's share of the crystal] + 2 CF₃COOH → Mn(CF₃COO)₂ + 2 HCl.", "r²SCAN+rVV10": 2.61, "HSE06-D3(BJ)": 2.8, "rev-vdW-DF2": 2.29, "RPBE": 1.44, "ωB97M-V": 2.72}, {"member": "NiCl₂", "note": "[Ni's share of the crystal] + 2 CF₃COOH → Ni(CF₃COO)₂ + 2 HCl. In r²SCAN+rVV10 another spin of Ni(CF₃COO)₂ lies within 0.3 eV, which the other methods didn't calculate and may prefer.", "r²SCAN+rVV10": 2.96, "HSE06-D3(BJ)": 3.01, "rev-vdW-DF2": 2.71, "RPBE": 1.69, "ωB97M-V": 2.94}], "agreement": {"margin": 0.03, "all methods but RPBE": {"on_each_member's_sign": {"agree": 3, "disagree": 0}, "on_each_pair's_order": {"agree": 3, "disagree": 0}}, "all methods": {"on_each_member's_sign": {"agree": 3, "disagree": 0}, "on_each_pair's_order": {"agree": 3, "disagree": 0}}, "HSE06-D3(BJ) against r²SCAN+rVV10": {"on_each_member's_sign": {"agree": 3, "disagree": 0}, "on_each_pair's_order": {"agree": 3, "disagree": 0}, "mean_difference": 0.14, "mean_absolute_difference_as_percent_of_the_mean_size": 5.4, "mean_absolute_difference_in_changes_between_members_as_percent_of_their_mean_size": 17.9}, "rev-vdW-DF2 against r²SCAN+rVV10": {"on_each_member's_sign": {"agree": 3, "disagree": 0}, "on_each_pair's_order": {"agree": 3, "disagree": 0}, "mean_difference": -0.28, "mean_absolute_difference_as_percent_of_the_mean_size": 10.8, "mean_absolute_difference_in_changes_between_members_as_percent_of_their_mean_size": 9.0}, "ωB97M-V against r²SCAN+rVV10": {"on_each_member's_sign": {"agree": 3, "disagree": 0}, "on_each_pair's_order": {"agree": 3, "disagree": 0}, "mean_difference": 0.0467, "mean_absolute_difference_as_percent_of_the_mean_size": 2.3, "mean_absolute_difference_in_changes_between_members_as_percent_of_their_mean_size": 16.7}, "RPBE against r²SCAN+rVV10": {"on_each_member's_sign": {"agree": 3, "disagree": 0}, "on_each_pair's_order": {"agree": 3, "disagree": 0}, "mean_difference": -1.14, "mean_absolute_difference_as_percent_of_the_mean_size": 44.3, "mean_absolute_difference_in_changes_between_members_as_percent_of_their_mean_size": 35.9}}}]}